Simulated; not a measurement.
{"formula": "Y2VO5", "space_group": "C2/c", "property": "core-level shift in X-ray photoemission", "of": {"line": "Y 3d", "reference": "yttrium, in space group 194"}, "method": {"name": "r²SCAN without a U or spin–orbit coupling, with a core electron taken out of one atom in a supercell of 96 atoms, and the valence electrons relaxed (ΔSCF). Our own script subtracts the reference crystal's result", "program": "VASP 6.6.1, with our DFT code and pydefect 0.10.1 for a charged supercell's images", "known_error": "Our only tests on magnets were ten lines of Fe, Co, Ni, NiO, Co₃Sn₂S₂, CuBi₂O₄ and VN (to which r²SCAN gives moments), of which divalent Cu's lay 1.5 eV below the measured one, and the others from 0.7 below to 0.4 above, while in ionic oxides without moments most lines were about 1 eV too high."}, "notes": ["The hole leaves the supercell charged. The screening part includes a correction of +0.42 eV for its periodic images, with the electrons' permittivity of 4.3 to 4.7 that our DFT code gives in PBEsol+U.", "Counted from the valence band's top, as the known error's measurements of such crystals are too, a shift tells as much of that top as of the atom's charge. Counted from the Fermi level, as most spectra are, the line would lie higher by up to that top's real distance from the conduction band. The top is r²SCAN's, whose error differs between kinds of state, so a small shift between two crystals with unlike tops may be the functional's.", "The sites of Y are numbered as the structure lists them, and a value without a site is the mean over its atoms.", "A positive shift is a higher binding energy than the reference's. The initial-state part is from the level's depth in the ground state, and the screening part is positive where the hole is screened less well than in the reference. Satellites, vibrations and surfaces are left out.", "The level's depth is from the crystal's own cell, and the screening part from two runs of the supercell with the same settings, with the hole and without. There the hole's atom is a species of its own, and the others may have softer PAW files.", "The reference was calculated at its measured structure.", "The remaining notes are on the crystal's structure and ground state.", "r²SCAN+U can choose the wrong magnetic order, or give one to a crystal that really has none.", "A U can give moments to a compound with one d electron that really has none, as it does the metal SrVO₃, and VO₂, whose ions really pair."], "caution": "The crystal's structure or ground state is in some doubt; see the notes after the results.", "values": {"binding_energy_from_the_valence_band_top_eV": 157.59, "binding_energy_shift_eV": 1.79, "initial_state_part_eV": -0.41, "screening_part_eV": 2.2, "binding_energy_from_the_valence_band_top_by_site_eV": {"Y1": 157.72, "Y2": 157.46}, "binding_energy_shift_by_site_eV": {"Y1": 1.92, "Y2": 1.66}, "initial_state_part_by_site_eV": {"Y1": -0.26, "Y2": -0.57}, "screening_part_by_site_eV": {"Y1": 2.17, "Y2": 2.23}, "counted_from": "the valence band's top", "reference_counted_from": "the Fermi level"}, "structure": {"cell": {"a": 15.083, "b": 6.828, "c": 10.261, "beta": 121.76}, "sites": [["Y", "8f", 0.0326, 0.2396, 0.4558], ["Y", "8f", 0.1339, 0.1418, 0.8328], ["V", "8f", 0.1856, 0.4037, 0.3102], ["O", "8f", 0.0202, 0.1036, 0.903], ["O", "8f", 0.0781, 0.515, 0.1473], ["O", "8f", 0.1115, 0.191, 0.3084], ["O", "8f", 0.194, 0.1595, 0.6675], ["O", "8f", 0.2064, 0.4299, 0.9577]], "relaxed_in": "r²SCAN+U (U = 1 eV on V)", "starting_structure": "a calculated one from the Materials Project"}, "ground_state": {"method": "r²SCAN+U", "program": "our DFT code", "energy_above_hull_meV_per_atom": 68, "magnetic_order": "ferromagnetic", "kind_of_order_is_decided_in_this_method": false}, "notes_on_the_results": {"notes": ["The spins were started in the crystal's ferromagnetic order, but without its U. The reference, yttrium, is calculated with no moments allowed, so any shift includes what the moments themselves do.", "The remaining notes are on the crystal's structure and ground state.", "The magnetic order is undecided, since the lowest states are too close to rank with confidence.", "The gap depends on the order: in r²SCAN+U and on the same k-points, another state, with opposed spins and no net moment, has a gap that is 0.10 eV wider."]}, "run_times": {"this_property": ["Our DFT code, PBEsol+U DFPT permittivity and Born charges with their ground state (32 atoms, 100 k-points, spin-polarised): 15 min on 32 vCPUs (AMD EPYC).", "pydefect, image-charge correction: 1 s on 4 vCPUs (AMD EPYC).", "Its runs, timed or not, include those on its reference."]}}